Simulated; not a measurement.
{"formula": "Pb4SeBr6", "space_group": "Imm2", "property": "large polarons", "method": {"name": "r²SCAN+rVV10, by Fröhlich's model and Feynman's solution of it, from the band masses, the Born charges and the vibrations at Γ, with the response to a field in r²SCAN", "program": "dft", "known_error": "In our tests on six simple semiconductors and halides, the electrons' coupling lay within 20% of the value that follows from measurements in five (listed by Devreese, arXiv:cond-mat/0004497) and was half of it in CuCl (whose measured phonon we took from memory), and holes, edges of d or f bands and compounds of Pb, Bi or Po weren't tested."}, "notes": ["The values leave out spin–orbit coupling.", "The remaining notes are on the crystal's structure and ground state.", "Without spin–orbit coupling, the gap in r²SCAN+rVV10 of a halide of Tl or Pb is typically about 10% too narrow.", "With spin–orbit coupling a gap in r²SCAN+rVV10 is usually too narrow, so it needn't be nearer the real one than the gap without."], "caution": "Some of these results are doubtful; see the notes after them.", "structure": {"cell": {"a": 4.332, "b": 15.765, "c": 9.859}, "sites": [["Pb", "2a", 0, 0, 0], ["Pb", "2b", 0, 0.5, 0.0315], ["Pb", "4d", 0, 0.2452, 0.7776], ["Se", "2a", 0, 0, 0.7147], ["Br", "4d", 0, 0.1189, 0.2949], ["Br", "4d", 0, 0.3102, 0.078], ["Br", "4d", 0, 0.3629, 0.4687]], "relaxed_in": "r²SCAN+rVV10", "starting_structure": "a calculated one from the Materials Project"}, "values": {"electron_frohlich_coupling": null, "electron_polaron_binding_meV": null, "electron_polaron_mass_m_e": null, "hole_frohlich_coupling": null, "hole_polaron_binding_meV": null, "hole_polaron_mass_m_e": null, "mean_longitudinal_polar_phonon_meV": null}, "ground_state": {"method": "r²SCAN+rVV10", "program": "dft", "energy_above_hull_meV_per_atom": 28, "magnetic_order": "none"}, "notes_on_the_results": {"notes": ["A vibration at Γ is imaginary, at 28i cm⁻¹, so the crystal would distort. That vibration's kinetic energy is 55% Se, 27% Pb and 18% Br. The model can't be solved with that vibration. ε∞, which doesn't depend on the vibrations, is 6.16."]}, "run_times": {"this_property": ["r²SCAN+rVV10 finite-difference Γ-point phonons with their ground state (11 atoms, 60 k-points): 86 s on 16 vCPUs (AMD EPYC).", "r²SCAN DFPT permittivity and Born charges with their ground state (11 atoms, 60 k-points, further k-points of its own for the field's response): 33 s on 16 vCPUs (AMD EPYC).", "r²SCAN+rVV10 single point with band energies, 2 runs (11 atoms, 40 k-points): 14 s (bands at 92 k-points) and 16 s (bands at 105 k-points) on 16 vCPUs (AMD EPYC).", "r²SCAN+rVV10 single point with band energies, 7 runs (11 atoms, 40 k-points): from 10 s (bands at 1 k-point) to 14 s (bands at 4 k-points) on 4 vCPUs (AMD EPYC), summing to 85 s.", "Together these used 45 vCPU-minutes."]}}